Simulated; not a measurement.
{"formula": "Ni3Zn", "space_group": "Pmmn", "property": "plasma frequency and Fermi velocity", "method": {"name": "r²SCAN", "program": "The DFT code and BoltzTraP2 26.3.1", "known_error": "In our tests on 28 metals, its plasma frequencies missed the measured ones by 13% in the median and were mostly too high, most of all in the magnets Fe and FeSn, at 1.7 and 2.6 times the measured."}, "notes": ["BoltzTraP2 interpolated the bands from 952 irreducible k-points. The sums over the Fermi surface are at 300 K, without spin–orbit coupling. The plasma frequency is Drude's, unscreened. All electrons are taken to have one mean free path λ, which isn't calculated. Correlations that make electrons heavier are left out.", "These are the figures of the magnetic order that is given, and can change much with that order.", "The remaining notes are on the crystal's structure and ground state.", "r²SCAN can give a metal moments that are too large, or that the real one lacks, and can choose the wrong order."], "structure": {"origin_choice": 2, "cell": {"a": 4.09, "b": 5.046, "c": 4.278}, "sites": [["Ni", "2a", 0.25, 0.25, 0.1771], ["Ni", "4e", 0.25, 0.501, 0.6696], ["Zn", "2b", 0.25, 0.75, 0.1696]], "relaxed_in": "r²SCAN", "starting_structure": "a calculated one from the Open Quantum Materials Database"}, "values": {"plasma_frequency_eV": 5.11, "rms_fermi_velocity_1e5_m_per_s": 3.41, "resistivity_times_mean_free_path_1e-16_ohm_m2": 9.05, "lowest_plasma_frequency_eV": 4.66, "highest_plasma_frequency_eV": 5.51, "resistivity_times_mean_free_path_along_best_axis_1e-16_ohm_m2": 7.74, "resistivity_times_mean_free_path_along_worst_axis_1e-16_ohm_m2": 10.4, "spin_polarisation_of_current_percent": 63}, "ground_state": {"method": "r²SCAN", "program": "dft", "energy_above_hull_meV_per_atom": 37, "magnetic_order": "ferromagnetic"}, "notes_on_the_results": {"notes": ["The plasma frequency is 5.51 eV along a, 5.14 along c and 4.66 along b, with a root mean square of 5.11.", "The resistivity times λ is 7.74 × 10⁻¹⁶ Ω m² along a, 9.43 along b and 10.4 along c, with a harmonic mean of 9.05.", "The mean plasma frequency is 4.62 eV for the majority spin and 2.19 eV for the minority spin, which add in squares. In these sums the two spins have 0.17 and 0.78 states per eV and atom, with root-mean-square velocities of 7.25 and 1.61 × 10⁵ m/s. With one relaxation time, the current's spin polarisation is 63%, in favour of the majority spin.", "The remaining notes are on the crystal's structure and ground state.", "Another structure of this formula, one from the Materials Project in space group I4/mmm, lies 17 meV per atom below the crystal."]}, "run_times": {"this_property": ["r²SCAN single point with band energies, 6 runs (8 atoms, 1,008 k-points, spin-polarised): from 13 s (bands at 476 k-points) to 62 s (bands at 320 k-points) on 16 vCPUs, summing to 4.0 min.", "BoltzTraP2, band interpolation and Boltzmann transport, 3 runs (8 atoms, 16 bands): from 23 s (378 irreducible k-points) to 32 s (952 irreducible k-points) on 4 vCPUs (AMD EPYC), summing to 85 s.", "Together these used 69 vCPU-minutes."]}}